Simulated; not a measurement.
{"formula": "Sr4Mn3Ge3O15", "space_group": "P6_3/m", "property": "surface energy and work function", "of": {"face": "(0 0 0 1)", "terminations": ["Sr4Ge3O9, with Mn3O6 at 1.52 Å beneath it as cut", "Mn3O6, with Sr4Ge3O9 at 1.52 Å beneath it as cut"]}, "method": {"name": "r²SCAN on a slab", "program": "dft", "known_error": "In our r²SCAN tests on four faces of Fe and Ni, work functions were 0.25 to 1.0 eV too low, and Fe's mean surface energy matched measurement; other magnets' are untested."}, "notes": ["The slab was started in the crystal's magnetic order, and no other was tried at the face.", "The surface stress is rough: in our test on one face of a metal, it went from 0.8 to 1.9 N/m with the mesh and the thickness.", "The moments are sizes, for each element's outermost atoms, however deep those lie. Each is within a sphere whose radius is about 0.4 of its atom's shortest bond, so a change in that bond at the face changes the value by that alone.", "The cut breaks 10.9 Sr–O (2.55 to 3.07 Å), 5.5 Mn–O (1.90 to 2.08 Å) and 2.7 Ge–O (1.75 Å) bonds per nm², for the two new faces together.", "The slab's two sides differ, so its energy and stress are their means, and any pair of numbers is in the order of the terminations.", "The slab's atoms weren't shaken in DFT, so any distortion that orders the orbitals at the face may have been missed. In our tests with a U on six faces whose ions have a choice of orbitals, shaking lowered two surface energies, by 12 and 23%.", "The slab is bare and stoichiometric. A learned potential (PET-OMat) chose its cut and starting positions, from which r²SCAN relaxed it, with its middle held. A reconstruction may have been missed, and no other thickness was tried.", "The remaining notes are on the crystal's structure and ground state.", "Without a U, r²SCAN can turn an insulating oxide or halide with moments into a metal.", "r²SCAN can give a metal moments that are too large, or that the real one lacks, and can choose the wrong order."], "caution": "Some of these results are doubtful; see the notes after them.", "structure": {"cell": {"a": 11.273, "c": 6.064}, "sites": [["Sr", "2c", "1/3", "2/3", 0.25], ["Sr", "6h", 0.1147, 0.2782, 0.25], ["Mn", "6g", 0.5, 0, 0], ["Ge", "6h", 0.4081, 0.2225, 0.25], ["O", "6h", 0.0723, 0.6168, 0.25], ["O", "6h", 0.2274, 0.1376, 0.25], ["O", "6h", 0.434, 0.0799, 0.25], ["O", "12i", 0.1615, 0.4761, 0.5057]], "relaxed_in": "r²SCAN", "starting_structure": "a measured one from the Crystallography Open Database", "slab": {"atoms": 100, "thickness_A": 12.1, "surface_cell": {"a": 11.27, "b": 11.27, "gamma": 120.0}}}, "values": {"mean_surface_energy_J_per_m2": 1.15, "work_function_eV": [4.71, 5.37], "mean_tensile_surface_stress_averaged_over_directions_N_per_m": 1.4, "outer_atoms_move_out_from_slab_middle_A": [{"Sr": {"least": -0.24, "greatest": -0.07}, "Ge": 0.04, "O": {"least": -0.66, "greatest": 1.08}}, {"O": 0.02, "Mn": -0.19}], "moment_within_spheres_of_topmost_atoms_μB": [{"Mn": 3.17}, {"Mn": 2.98}], "their_moment_within_spheres_in_the_crystal_μB": [{"Mn": 3.08}, {"Mn": 3.08}]}, "ground_state": {"method": "r²SCAN", "program": "dft", "energy_above_hull_meV_per_atom": 0, "magnetic_order": "ferromagnetic"}, "notes_on_the_results": {"notes": ["Relaxing forms new Ge–O bonds of 1.83 Å in place of severed ones.", "It moves O atoms by up to 1.6 Å, so the values are of a face that has rearranged, and may no longer end as it was cut.", "In r²SCAN+U (U = 1.7 eV on Mn) the crystal is a metal. Here it's relaxed and cut without the U, which our slabs keep only for closed shells, or for magnets with a clear gap. The slab's d or f electrons may still have settled in other orbitals than the crystal's, which isn't checked directly.", "Another cut of this face gives 1.07 J/m², as the mean of its two sides.", "The remaining notes are on the crystal's structure and ground state.", "The ground state's Fermi level lies about 0.5 eV above a gap of about 0.9 eV, with 4 electrons between them for every 50 atoms, and about 0.3 eV below a gap of about 0.7 eV, with 2 holes between them for every 50 atoms."]}, "run_times": {"this_property": ["The learned potential PET-OMat, first guess at the structure, which DFT may not use (50 atoms): 13 s on 4 vCPUs (AMD EPYC).", "The learned potential PET-OMat, screening and relaxations of candidate slabs, 6 runs: from 9 s (at most 96 atoms) to 11 min (at most 161 atoms, 8 faces) on 16 vCPUs (AMD EPYC), summing to 19 min.", "r²SCAN relaxation in a fixed cell, 5 runs (100 atoms, spin-polarised, cell with vacuum): from 6.0 min (16 k-points, 11 steps) to 17 min (16 k-points, 10 steps) on 16 vCPUs (AMD EPYC), summing to 55 min.", "r²SCAN single point, 8 runs (spin-polarised): from 48 s (50 atoms, 275 k-points) to 10 min (100 atoms, 25 k-points, cell with vacuum) on 16 vCPUs (AMD EPYC), summing to 41 min.", "Together these used 31 vCPU-hours.", "These runs were for 5 cuts of its faces together."]}}